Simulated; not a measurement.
{"formula": "TaNb5Ru4", "space_group": "C2/m", "property": "electric field gradients and quadrupole couplings", "method": {"name": "r²SCAN", "program": "dft", "known_error": "In our tests on 74 crystals, 83 quadrupole couplings of various elements lay typically 10% from the measured ones, and within 25% four times in five, though small ones can be far off."}, "notes": ["The gradients are for atoms at rest. Vzz is the tensor's principal value of largest size. A coupling is the size of eQVzz/h, for the isotope's tabulated quadrupole moment Q (Stone, IAEA, INDC(NDS)-0833, 2021). A site's number counts its element's sites in the structure's order.", "Spin–orbit coupling is left out, which can move the gradients at and beside Ta. In our tests it moved some heavy elements' by next to nothing, and Bi's in Bi₂Se₃ by over half."], "caution": "Some of these results are doubtful; see the notes after them.", "values": {"sites": {"Ta": {"Vzz_1e21_V_per_m2": 6.05, "asymmetry": 0.35, "isotope": "181Ta", "quadrupole_coupling_size_MHz": 464, "highest_NQR_line_MHz": 98.2}, "Nb1": {"Vzz_1e21_V_per_m2": -2.02, "asymmetry": 0.18, "Vzz_axis": "along c (towards a neighbouring Ta)", "isotope": "93Nb", "quadrupole_coupling_size_MHz": 15.6, "highest_NQR_line_MHz": 2.6}, "Nb2": {"Vzz_1e21_V_per_m2": 0.78, "asymmetry": 0.97, "isotope": "93Nb", "quadrupole_coupling_size_MHz": 6.02, "highest_NQR_line_MHz": 0.921}, "Nb3": {"Vzz_1e21_V_per_m2": -0.68, "asymmetry": 0.54, "Vzz_axis": "at 24° to its shortest bond (to Ru)", "isotope": "93Nb", "quadrupole_coupling_size_MHz": 5.25, "highest_NQR_line_MHz": 0.853}, "Ru1": {"Vzz_1e21_V_per_m2": -3.55, "asymmetry": 0.11, "isotope": "101Ru", "quadrupole_coupling_size_MHz": 39.5, "highest_NQR_line_MHz": 11.8}, "Ru2": {"Vzz_1e21_V_per_m2": 4.06, "asymmetry": 0.07, "isotope": "101Ru", "quadrupole_coupling_size_MHz": 45.2, "highest_NQR_line_MHz": 13.5}}}, "structure": {"cell": {"a": 13.473, "b": 4.481, "c": 5.536, "beta": 105.87}, "sites": [["Ta", "2a", 0, 0, 0], ["Nb", "2c", 0, 0, 0.5], ["Nb", "4i", 0.1985, 0, 0.798], ["Nb", "4i", 0.4007, 0, 0.5997], ["Ru", "4i", 0.202, 0, 0.2975], ["Ru", "4i", 0.3985, 0, 0.0903]], "relaxed_in": "r²SCAN", "starting_structure": "a calculated one from the Alexandria database"}, "ground_state": {"method": "r²SCAN", "program": "dft", "energy_above_hull_meV_per_atom": 24, "magnetic_order": "none"}, "notes_on_the_results": {"notes": ["At Nb3, a coarser mesh of k-points changes the gradient by 5%.", "By Löwdin's projections, Nb1's d orbitals hold 4.63 electrons, and dxy + dx²−y² − (dxz + dyz)/2 − dz² is +0.01, with z along the axis of Vzz; Nb2's d orbitals hold 4.13 electrons, and dxy + dx²−y² − (dxz + dyz)/2 − dz² is −0.10, with z along the axis of Vzz; Nb3's d orbitals hold 4.16 electrons, and dxy + dx²−y² − (dxz + dyz)/2 − dz² is +0.09, with z along the axis of Vzz. These counts move charge from anions to cations, so they compare only between sites with like neighbours, and to about 0.03 electron. A positive imbalance makes Vzz more positive, but uneven p orbitals, which aren't counted, often outweigh it.", "At Ta, Ru1 and Ru2, a coarser mesh of k-points may change the gradient by up to a quarter, or by 0.04 × 10²¹ V/m² where it is small.", "Where the asymmetry is near 1, Vzz's sign and axis say little."]}, "run_times": {"this_property": ["r²SCAN single point with electric field gradients, 2 runs (10 atoms): 20 s (1,296 k-points) and 34 s (2,700 k-points) on 16 vCPUs (AMD EPYC).", "r²SCAN single point (10 atoms, 588 k-points): 15 s on 16 vCPUs (AMD EPYC).", "Together these used 18 vCPU-minutes."]}}